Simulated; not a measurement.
{"formula": "SrCu2O4", "space_group": "I4_1/a", "property": "band gap", "method": {"name": "HSE06, without phonons or spin–orbit coupling, but for the values that name the coupling", "program": "dft", "known_error": "In our one test on a compound with trivalent Cu, Ag or Au, the mixed-valent AgO, HSE06's gap was a few tenths of an eV narrower than the measured one, though it often overstates other metals' gaps between d levels."}, "notes": ["If this gap lies between the filled and the empty d levels of Cu, HSE06 may overstate it, since in pyrite it sets such levels over 1 eV farther apart than GW does (Zhang and Jiang, 2021, Front. Chem. 9, 747972).", "Coordinates of k are in the reciprocal axes of the conventional cell."], "values": {"band_gap_eV": 2.31, "gap_type": "direct", "valence_top_at": "Γ", "conduction_bottom_at": "Γ", "least_direct_gap_eV": 2.31, "band_gap_with_spin_orbit_eV": 2.31}, "structure": {"origin_choice": 2, "cell": {"a": 5.954, "c": 9.463}, "sites": [["Sr", "4a", 0, 0.25, 0.125], ["Cu", "8d", 0, 0, 0.5], ["O", "16f", 0.1425, 0.0103, 0.3282]], "relaxed_in": "r²SCAN", "starting_structure": "a calculated one, made by putting other elements into a structure from the Materials Project or the Crystallography Open Database and relaxing it with the learned potential PET-OMat"}, "ground_state": {"method": "r²SCAN", "program": "dft", "energy_above_hull_meV_per_atom": 0, "band_gap_eV": 1.02, "magnetic_order": "none"}, "notes_on_the_results": {"notes": ["The valence bands are as high at a point near k = (0.1, 0.46, 0.22), to within 0.01 eV.", "Spin–orbit coupling doesn't change the gap in r²SCAN on this structure, and so is taken not to change HSE06's.", "In hindsight, the test on AgO probably shows no error of HSE06's."]}, "run_times": {"this_property": ["HSE06 single point with band energies (14 atoms, 5×5×5 k-mesh, bands at 1 k-point): 2.3 min on 16 vCPUs (AMD EPYC).", "r²SCAN+SOC single point with band energies (14 atoms, 4×4×4 k-mesh, with a search for the band edges): 98 s on 16 vCPUs (AMD EPYC).", "Together these used 63 vCPU-minutes.", "Of these, the runs added for a study of the band edges with spin–orbit coupling used 26 vCPU-minutes."]}}